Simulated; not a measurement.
{"formula": "Bi6MoO12", "space_group": "R-3", "property": "band gap under pressure", "method": {"name": "r²SCAN, from cells of slightly less and more volume with the shape and atoms relaxed, at 0 K", "program": "dft", "known_error": "In our tests of r²SCAN on nine mostly stiff crystals without moments, the gap's dE/d ln V was on average 1.0 eV from the measured one and its dE/dP 7 meV per GPa, though a soft crystal's error per GPa can be many times that."}, "notes": ["The slopes leave out spin–orbit coupling, which can change them.", "The remaining notes are on the crystal's structure and ground state.", "With spin–orbit coupling a gap in r²SCAN is usually too narrow, so it needn't be nearer the real one than the gap without."], "values": {"gap_slope_with_pressure_meV_per_GPa": -48.2, "gap_slope_with_log_volume_eV": 3.25, "least_direct_gap_slope_with_log_volume_eV": 3.27, "hydrostatic_bulk_modulus_GPa": 67.4}, "structure": {"cell": {"a": 10.407, "c": 9.354}, "sites": [["Bi", "18f", 0.0472, 0.2387, 0.6599], ["Mo", "3a", 0, 0, 0], ["O", "18f", 0.0412, 0.1694, 0.8837], ["O", "18f", 0.0397, 0.2001, 0.3861]], "relaxed_in": "r²SCAN", "starting_structure": "a calculated one from the Alexandria database"}, "ground_state": {"method": "r²SCAN", "program": "dft", "energy_above_hull_meV_per_atom": 31, "band_gap_eV": 2.02, "band_gap_with_spin_orbit_eV": 1.81, "magnetic_order": "none"}, "notes_on_the_results": {"notes": ["With 2% less and more volume (steps of 0.02 in ln V), and the shape and atoms relaxed, the pressure changes by +1.50 and −1.20 GPa, which is a bulk modulus of 67.4 GPa. Each 1% of volume changes a by 0.40% and c by 0.19%.", "The r²SCAN gap changes by −64 meV when squeezed and by +66 meV when stretched, so dE/d ln V is 3.25 eV and dE/dP is −48.2 meV per GPa.", "The least direct gap changes by −66 meV when squeezed and by +65 meV when stretched, so its dE/d ln V is 3.27 eV and its dE/dP is −48.5 meV per GPa.", "The remaining notes are on the crystal's structure and ground state.", "Without spin–orbit coupling, a wide gap in r²SCAN of an oxide of Bi is typically within about 10% of the measured edge of absorption."]}, "run_times": {"this_property": ["r²SCAN relaxation in a fixed cell, 5 runs (19 atoms, 144 k-points): from 8 s (1 step) to 27 s (6 steps) on 16 vCPUs (AMD EPYC), summing to 78 s.", "r²SCAN single point with band energies (19 atoms, 54 k-points, bands at 26 k-points): 15 s on 4 vCPUs (AMD EPYC).", "r²SCAN single point with band energies, 2 runs (19 atoms, 54 k-points, bands at 39 k-points): 10 s each on 16 vCPUs (AMD EPYC).", "Together these used 27 vCPU-minutes."]}}